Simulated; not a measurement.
{"reaction": "BF2Cl → BF2 + Cl", "what": "Loss of Cl from chlorodifluoroborane as a radical, in the gas", "about": "Each species is calculated as one uncharged molecule in vacuum, in its lowest form found, whatever its form in a real solid, liquid or vapour. Molecules are chosen to fill series, and some have never been made.", "series": ["Loss of Cl from MF2Cl as a radical, in the gas", "Loss of X from BF2X as a radical, in the gas", "Loss of Cl from BClZ2 as a radical, in the gas", "Loss of Cl from BClₙF₃₋ₙ as a radical, in the gas"], "method": {"program": "The DFT code, in Gaussian basis sets, with all electrons and scalar relativity (X2C).", "structures": "Shapes, conformers and spins were searched with the learned potential OrbMol-v2. The lowest few of each spin were then relaxed in PBE0-D3(BJ), which also gave the harmonic vibrations. That used x2c-TZVPPall on C and H, and the energies' basis on other atoms.", "energies": "Single points on those structures, each with a search for lower electronic states, in x2c-TZVPPall (quadruple zeta from K on) with added diffuse functions, and with no counterpoise correction. Open shells are unrestricted, and so is a singlet where that lowers it. Each species has the spin that is lowest in ωB97M-V, which is the main method. ωB97M(2) is a double hybrid.", "CCSD(T)": "On restricted Hartree–Fock orbitals, in x2c-TZVPPall, plus MP2's change on going to x2c-QZVPPall with added diffuse functions. Hf to Hg instead have cc-pwCVTZ-PP and cc-pwCVQZ-PP, with core potentials. The valence is correlated, with any shells just under it, and the rest is frozen. It isn't extrapolated to a complete basis.", "thermal_terms": "An ideal gas at 1 bar, of rigid rotors with PBE0-D3(BJ)'s unscaled harmonic vibrations. The entropy of modes under about 100 cm⁻¹ is damped by Grimme's formula. Only one conformer counts, so entropies and free energies of floppy molecules are rough. All the methods share these terms, and the spin–orbit shift.", "charges_and_bond_orders": "Intrinsic charges and spin populations come from the DFT code's own form of intrinsic atomic orbitals, and bond orders are Wiberg–Mayer indices in similar orbitals.", "spin_orbit_coupling": "Only degenerate radicals' first-order lowering is counted, from their PBE0 orbitals, or for a free atom from the DFT code's built-in PBE atom."}, "check_against_measurements": "This reaction counts as unchecked, as the check had too few cases like it. On 36 measured main-group bond enthalpies (nearly all to H, halogens or alkyls, and none of them to Ga or In), ωB97M-V is off by a mean of 10 kJ/mol (3.1%), and passes the marks that were set beforehand.", "check_of_the_search": "Of 139 random reactions that were searched again, with 2.5 times the effort and other random starts, 0 of 263 species and 2 of 32 saddles came out over 4 kJ/mol lower. The largest fall in a barrier was 41 kJ/mol (13%). The reaction enthalpies moved by a mean of 0.1 kJ/mol (0.04%). That leaves out 1 whose repeat hadn't ended.", "products_less_reactants": {"enthalpy_at_298_K_kJ_per_mol": {"ωB97M-V": 518.1, "PBE0-D3(BJ)": 503.2, "r²SCAN-D4": 499.5, "ωB97M(2)": 510.0, "CCSD(T)": 504.9}, "agreement": "The 5 values agree on its sign. They span 19 kJ/mol, or 4% of ωB97M-V's.", "its_parts_kJ_per_mol": {"ωB97M-V electronic energy": 527.2, "spin–orbit shift": -3.7, "PBE0-D3(BJ) zero-point energy": -9.8, "heating to 298 K": 4.4}, "PBE0-D3(BJ)_entropy_at_298_K_J_per_mol_K": 136, "ωB97M-V_Gibbs_energy_at_1_bar_kJ_per_mol": {"298 K": 478, "500 K": 450, "700 K": 422}, "D3(BJ)_dispersion's_part_of_PBE0's_value_kJ_per_mol": 2.8}, "the_broken_bond_in_PBE0-D3(BJ)": {"ligand": "Cl", "distances_Å": {"B–Cl": 1.74}, "bond_order": 1.2, "relaxed_force_constant_N_per_m": 381, "ligand's_intrinsic_charge_e": -0.09, "ligand's_Bader_charge_e": -0.7, "electronic_energy_to_part_the_unrelaxed_fragments_kJ_per_mol": 512, "their_relaxation_afterwards_kJ_per_mol": {"the rest": -1, "the ligand": 0}}, "ceilings_on_the_rate": {"method": "A rough ceiling, as no path was searched: the equilibrium constant, times the rate at which the two products would rejoin if every collision of hard spheres 5 Å across did so, and at most kT/h. A barrier to rejoining, a change of spin or the need to line up makes the real rate lower, perhaps by powers of ten. It's the forward rate alone, in the high-pressure limit, so a small molecule at a reactor's pressure can be far slower, and a surface far faster. The rates aren't checked against measurements, and an error of 10 kJ/mol changes one 8-fold at 300 °C. The methods share their entropies, whose error can be tenfold too, and isn't in the spread.", "200 °C": {"log10_of_the_rate_per_s": {"ωB97M-V": -40.1, "PBE0-D3(BJ)": -38.5, "r²SCAN-D4": -38.1, "ωB97M(2)": -39.3, "CCSD(T)": -38.7}, "spread_across_methods_in_powers_of_ten": 2.1, "in_ωB97M-V": {"set_by": "the products' parting", "ΔH_kJ_per_mol": 519, "log10_of_the_prefactor_of_exp(−ΔH/RT)_per_s": 17.1}}, "300 °C": {"log10_of_the_rate_per_s": {"ωB97M-V": -30.2, "PBE0-D3(BJ)": -28.8, "r²SCAN-D4": -28.5, "ωB97M(2)": -29.5, "CCSD(T)": -29.0}, "spread_across_methods_in_powers_of_ten": 1.7, "in_ωB97M-V": {"set_by": "the products' parting", "ΔH_kJ_per_mol": 519, "log10_of_the_prefactor_of_exp(−ΔH/RT)_per_s": 17.1}}, "400 °C": {"log10_of_the_rate_per_s": {"ωB97M-V": -23.2, "PBE0-D3(BJ)": -22.0, "r²SCAN-D4": -21.7, "ωB97M(2)": -22.6, "CCSD(T)": -22.2}, "spread_across_methods_in_powers_of_ten": 1.4, "in_ωB97M-V": {"set_by": "the products' parting", "ΔH_kJ_per_mol": 519, "log10_of_the_prefactor_of_exp(−ΔH/RT)_per_s": 17.1}}}, "species": [{"species": "BF2Cl", "name": "chlorodifluoroborane", "formula": "BClF2", "spin": "singlet", "starts_relaxed": {"by the learned potential": 16, "by DFT, until clearly higher": 3}, "in_PBE0-D3(BJ)": {"bonds_to_the_centre": [{"ligand": "F", "count": 2, "distances_Å": {"B–F": 1.31}, "bond_order": 0.98, "relaxed_force_constant_N_per_m": 709, "ligand's_intrinsic_charge_e": -0.34}, {"ligand": "Cl", "count": 1, "distances_Å": {"B–Cl": 1.74}, "bond_order": 1.2, "relaxed_force_constant_N_per_m": 381, "ligand's_intrinsic_charge_e": -0.09}], "angles_degrees": {"Cl–B–F": [120], "F–B–F": [119]}, "centre's_charge_e": {"intrinsic": 0.78, "Bader": 2.36}, "dipole_moment_D": 0.27, "highest_filled_level_eV": -9.93, "orbital_gap_eV": 9.64, "zero_point_energy_kJ_per_mol": 28.5, "entropy_at_298_K_J_per_mol_K": 276, "strongest_harmonic_infrared_bands_[cm⁻¹,km/mol]": [[423, 7], [602, 46], [700, 36], [1257, 507], [1452, 329]], "atoms_Å": "B 0.000 0.000 0.000; F -1.248 -0.398 -0.038; F 0.661 -0.086 1.128; Cl 0.767 0.634 -1.427"}}, {"species": "BF2", "name": "boron difluoride", "formula": "BF2", "spin": "doublet", "⟨S²⟩_in_ωB97M-V": 0.751, "starts_relaxed": {"by the learned potential": 8, "by DFT, until clearly higher": 3}, "in_PBE0-D3(BJ)": {"bonds_to_the_centre": [{"ligand": "F", "count": 2, "distances_Å": {"B–F": 1.306}, "bond_order": 1.06, "relaxed_force_constant_N_per_m": 706, "ligand's_intrinsic_charge_e": -0.33}], "angles_degrees": {"F–B–F": [121]}, "centre's_charge_e": {"intrinsic": 0.66, "Bader": 1.71}, "centre's_intrinsic_spin_population": 0.91, "dipole_moment_D": 0.26, "highest_filled_level_eV": -7.28, "orbital_gap_eV": 5.02, "zero_point_energy_kJ_per_mol": 18.8, "entropy_at_298_K_J_per_mol_K": 247, "strongest_harmonic_infrared_bands_[cm⁻¹,km/mol]": [[521, 23], [1172, 109], [1442, 375]], "atoms_Å": "B 0.000 0.000 0.000; F 0.551 0.352 -1.131; F 0.656 -0.706 0.882"}}, {"species": "Cl", "name": "chlorine atom", "formula": "Cl", "smiles": "[Cl]", "spin": "doublet", "⟨S²⟩_in_ωB97M-V": 0.752}], "run_times": ["search over shapes, conformers and spins, with the learned potential OrbMol-v2, 2 runs (3 to 4 atoms): 7 to 13 s each on 4 vCPUs (AMD EPYC).", "PBE0-D3(BJ) relaxations and vibrations, in the DFT code, 3 runs (1 to 4 atoms): 5 to 46 s each on 4 vCPUs (AMD EPYC, Intel Xeon).", "single points in four functionals, with PBE0's charges and bond orders, in the DFT code, 3 runs (1 to 4 atoms): 7 to 21 s each on 4 vCPUs (AMD EPYC, Intel Xeon).", "CCSD(T) in a triple-zeta basis, and MP2 in a quadruple-zeta one, in the DFT code, 3 runs (1 to 4 atoms): 4 to 15 s each on 4 vCPUs (AMD EPYC).", "PBE0-D3(BJ) single points of the two unrelaxed fragments, in the DFT code (3 atoms): 6 s on 4 vCPUs (AMD EPYC)."]}